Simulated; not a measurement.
{"formula": "Mg3Mn2Al18", "space_group": "Fd-3m", "property": "Raman spectrum", "method": {"name": "harmonic modes at Γ, from force constants by displacements in r²SCAN", "program": "The DFT code, with our own scripts for the modes and their symmetries", "known_error": "In our tests on 8 metals, half of 23 measured Raman lines were met within 2.1%, but three were 13 to 15% off."}, "notes": ["The lines' areas aren't calculated.", "Scattering by magnons is left out.", "The k-points can move a metal's low modes far: in our tests a denser mesh raised one by half in one metal, and made a large imaginary one real in another.", "The remaining notes are on the crystal's structure and ground state.", "r²SCAN can give a metal moments that are too large, or that the real one lacks, and can choose the wrong order."], "caution": "Some of these results are doubtful; see the notes after them.", "values": {"lines_allowed_by_symmetry": 16, "strongest_line_cm-1": null, "strongest_line_percent_of_area": null, "strongest_line_efficiency_1e-9_per_cm_per_sr": null, "total_efficiency_1e-9_per_cm_per_sr": null, "lines": [{"frequency_cm-1": 143, "symmetry": "Eg", "kinetic_energy_and_motion": "Al 100%"}, {"frequency_cm-1": 144, "symmetry": "T2g", "kinetic_energy_and_motion": "Al 68%, Mg 32%"}, {"frequency_cm-1": 160, "symmetry": "T2g", "kinetic_energy_and_motion": "Al 54%, Mg 46%"}, {"frequency_cm-1": 189, "symmetry": "T2g", "kinetic_energy_and_motion": "Al 81%, Mg 19%"}, {"frequency_cm-1": 212, "symmetry": "Eg", "kinetic_energy_and_motion": "Al 100%"}, {"frequency_cm-1": 223, "symmetry": "T2g", "kinetic_energy_and_motion": "Al 99%"}, {"frequency_cm-1": 242, "symmetry": "T2g", "kinetic_energy_and_motion": "Al 98%"}, {"frequency_cm-1": 252, "symmetry": "A1g", "kinetic_energy_and_motion": "Al 100%"}, {"frequency_cm-1": 265, "symmetry": "Eg", "kinetic_energy_and_motion": "Al 100%"}, {"frequency_cm-1": 293, "symmetry": "T2g", "kinetic_energy_and_motion": "Al 100%"}, {"frequency_cm-1": 308, "symmetry": "A1g", "kinetic_energy_and_motion": "Al 100%"}, {"frequency_cm-1": 317, "symmetry": "T2g", "kinetic_energy_and_motion": "Al 100%"}, {"frequency_cm-1": 320, "symmetry": "T2g", "kinetic_energy_and_motion": "Al 100%"}, {"frequency_cm-1": 332, "symmetry": "Eg", "kinetic_energy_and_motion": "Al 100%"}, {"frequency_cm-1": 385, "symmetry": "A1g", "kinetic_energy_and_motion": "Al 100%"}, {"frequency_cm-1": 389, "symmetry": "T2g", "kinetic_energy_and_motion": "Al 100%"}], "optical_modes_by_where_symmetry_allows_them": {"Raman": "3A1g + 4Eg + 9T2g", "infrared": "12T1u", "neither Raman nor infrared": "A1u + A2g + 5A2u + 6Eu + 6T1g + 8T2u"}}, "structure": {"origin_choice": 2, "cell": {"a": 14.394}, "sites": [["Mg", "8a", 0.125, 0.125, 0.125], ["Mg", "16c", 0, 0, 0], ["Mn", "16d", 0.5, 0.5, 0.5], ["Al", "48f", 0.488, 0.125, 0.125], ["Al", "96g", 0.0582, 0.0582, 0.326]], "relaxed_in": "r²SCAN", "starting_structure": "a calculated one from the Materials Project"}, "ground_state": {"method": "r²SCAN", "program": "dft", "energy_above_hull_meV_per_atom": 0, "magnetic_order": "ferromagnetic"}, "notes_on_the_results": {"notes": ["In r²SCAN the crystal has no gap, so any laser would be in resonance.", "A separate calculation of its harmonic spectrum, by frozen waves, found no imaginary mode at its own wavevectors."]}, "run_times": {"this_property": ["r²SCAN finite-difference Γ-point phonons with their ground state (46 atoms, 5×5×5 k-mesh, spin-polarised): 19 min on 16 vCPUs (AMD EPYC)."]}}